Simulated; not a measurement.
{"series": "Reduction of M(IV) with 2 × fluoride, at a net charge of 0, to M(II), with no proton", "what_changes": "the element M", "about": "These values are gathered from the members' own records, and the series may have further members that aren't given here. A pair of members is compared in the methods that have both. The methods disagree on it if two put it in opposite orders, each by more than any stated margin, and it's otherwise too close to tell if one is within that margin. Signs are counted likewise. A percentage is null where the mean size is within the margin. Agreement between methods doesn't show that they're right.", "quantities": [{"quantity": "standard potential against the hydrogen electrode, in V, with 12 outer waters", "methods_and_checks": ["Single points in def2-TZVPD and SMD water, with any CCSD(T) in a local approximation (DLPNO) and near its basis limit, on B3LYP-D4's structures and vibrations of the lowest forms that a learned potential proposed, at 25 °C. Any CCSD(T) has ωB97M-V's outer waters. All methods share their arrangements, which scatter by about 6 kJ/mol a solute, so small differences between members may be chance. Against 76 potentials that were measured, or follow from measured constants, ωB97M-V's values with 12 outer waters were 0.20 V off on average (34% of their mean size), with a mean error of +0.12. The other methods' average misses were: PBE0-D3(BJ) 0.19, r²SCAN-D4 0.31, CCSD(T) 0.08 (on 12). Between like-charged cases that differ only in the ion or the ligand, the 104 changes were off by 35% of their measured mean size, and 96% of the 83 of 0.2 V or more had the right sign. Within one oxidation state, the 46 changes were off by 14% of their measured mean size, and 100% of the 35 of 0.2 V or more had the right sign. The check of ωB97M-V, whose marks were 0.3 V, 50% and 85%, was passed."], "members": [{"member": "Ge", "note": "[GeF₂(OH)₂(H₂O)₂] + 2 e⁻ ⇌ [GeOF₂]²⁻ + 3 H₂O.", "ωB97M-V": -0.73, "PBE0-D3(BJ)": -0.56, "r²SCAN-D4": -0.71, "CCSD(T)": -0.62}, {"member": "Sn", "note": "[SnF₂(OH)₂(H₂O)₂] + 2 e⁻ ⇌ [SnF₂(OH)₂]²⁻ + 2 H₂O.", "ωB97M-V": -0.38, "PBE0-D3(BJ)": -0.24, "r²SCAN-D4": -0.36, "CCSD(T)": -0.49}], "agreement": {"margin": 0.05, "all methods": {"on_each_member's_sign": {"agree": 2, "disagree": 0}, "on_each_pair's_order": {"agree": 1, "disagree": 0}}, "PBE0-D3(BJ) against ωB97M-V": {"on_each_member's_sign": {"agree": 2, "disagree": 0}, "on_each_pair's_order": {"agree": 1, "disagree": 0}, "mean_difference": 0.155, "mean_absolute_difference_as_percent_of_the_mean_size": 27.9, "mean_absolute_difference_in_changes_between_members_as_percent_of_their_mean_size": 8.6}, "r²SCAN-D4 against ωB97M-V": {"on_each_member's_sign": {"agree": 2, "disagree": 0}, "on_each_pair's_order": {"agree": 1, "disagree": 0}, "mean_difference": 0.02, "mean_absolute_difference_as_percent_of_the_mean_size": 3.6, "mean_absolute_difference_in_changes_between_members_as_percent_of_their_mean_size": 0.0}, "CCSD(T) against ωB97M-V": {"on_each_member's_sign": {"agree": 2, "disagree": 0}, "on_each_pair's_order": {"agree": 1, "disagree": 0}, "mean_difference": 0.0, "mean_absolute_difference_as_percent_of_the_mean_size": 19.8, "mean_absolute_difference_in_changes_between_members_as_percent_of_their_mean_size": 62.9}}}, {"quantity": "standard potential against the hydrogen electrode, in V, with no outer waters", "methods_and_checks": ["Single points in def2-TZVPD and SMD water, with any CCSD(T) in a local approximation (DLPNO) and near its basis limit, on B3LYP-D4's structures and vibrations of the lowest forms that a learned potential proposed, at 25 °C. Each species' form was chosen by ωB97M-V, allowing for outer waters, and so needn't be its lowest without them, or in another method. Against 76 potentials that were measured, or follow from measured constants, ωB97M-V's values with no outer waters were 0.47 V off on average (83% of their mean size), with a mean error of +0.43. The other methods' average misses were: PBE0-D3(BJ) 0.36, r²SCAN-D4 0.27, LC-ωPBE-D3(BJ) 0.44, CCSD(T) 0.29 (on 12). Between like-charged cases that differ only in the ion or the ligand, the 104 changes were off by 29% of their measured mean size, and 99% of the 83 of 0.2 V or more had the right sign. Within one oxidation state, the 46 changes were off by 18% of their measured mean size, and 100% of the 35 of 0.2 V or more had the right sign. The check of ωB97M-V, whose marks were 0.3 V, 50% and 85%, was missed."], "members": [{"member": "Ge", "note": "[GeF₂(OH)₂(H₂O)₂] + 2 e⁻ ⇌ [GeOF₂]²⁻ + 3 H₂O.", "ωB97M-V": -0.73, "PBE0-D3(BJ)": -0.85, "r²SCAN-D4": -0.95, "LC-ωPBE-D3(BJ)": -0.93, "CCSD(T)": -0.72}, {"member": "Sn", "note": "[SnF₂(OH)₂(H₂O)₂] + 2 e⁻ ⇌ [SnF₂(OH)₂]²⁻ + 2 H₂O.", "ωB97M-V": -0.33, "PBE0-D3(BJ)": -0.44, "r²SCAN-D4": -0.52, "LC-ωPBE-D3(BJ)": -0.57, "CCSD(T)": -0.54}], "agreement": {"margin": 0.05, "all methods": {"on_each_member's_sign": {"agree": 2, "disagree": 0}, "on_each_pair's_order": {"agree": 1, "disagree": 0}}, "PBE0-D3(BJ) against ωB97M-V": {"on_each_member's_sign": {"agree": 2, "disagree": 0}, "on_each_pair's_order": {"agree": 1, "disagree": 0}, "mean_difference": -0.115, "mean_absolute_difference_as_percent_of_the_mean_size": 21.7, "mean_absolute_difference_in_changes_between_members_as_percent_of_their_mean_size": 2.5}, "r²SCAN-D4 against ωB97M-V": {"on_each_member's_sign": {"agree": 2, "disagree": 0}, "on_each_pair's_order": {"agree": 1, "disagree": 0}, "mean_difference": -0.205, "mean_absolute_difference_as_percent_of_the_mean_size": 38.7, "mean_absolute_difference_in_changes_between_members_as_percent_of_their_mean_size": 7.5}, "LC-ωPBE-D3(BJ) against ωB97M-V": {"on_each_member's_sign": {"agree": 2, "disagree": 0}, "on_each_pair's_order": {"agree": 1, "disagree": 0}, "mean_difference": -0.22, "mean_absolute_difference_as_percent_of_the_mean_size": 41.5, "mean_absolute_difference_in_changes_between_members_as_percent_of_their_mean_size": 10.0}, "CCSD(T) against ωB97M-V": {"on_each_member's_sign": {"agree": 2, "disagree": 0}, "on_each_pair's_order": {"agree": 1, "disagree": 0}, "mean_difference": -0.1, "mean_absolute_difference_as_percent_of_the_mean_size": 20.8, "mean_absolute_difference_in_changes_between_members_as_percent_of_their_mean_size": 55.0}}}]}